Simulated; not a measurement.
{"formula": "Fr3(SO4)2", "space_group": "C2/m", "property": "refractive index and optical absorption", "method": {"name": "r²SCAN by independent particles, moved to HSE06's gap, without excitons, local fields, phonons or spin–orbit coupling", "program": "dft", "known_error": "We have no test on magnets, and in our tests on 54 other crystals with direct gaps over 1.2 eV, it missed the refractive index measured below the gap by 3% on average."}, "notes": ["The onsets share the error of HSE06's gap. We have no test on such magnets, and in our tests on 44 magnetic insulators of 3d metals HSE06 missed the measured gap by 0.7 eV on average.", "Coordinates of k are in the reciprocal axes of the conventional cell.", "The remaining notes are on the crystal's structure and ground state.", "Nearly all the compounds of Fr from which the hull is built are copies of like elements' compounds, so a missing competing phase is likelier than usual.", "By the formula's charges, its anions' p bands have holes, which r²SCAN tends to spread too far. A real crystal would probably trap those, on single anions or between two, and so have a wider gap.", "r²SCAN can choose the wrong magnetic order, or give one to a crystal that really has none."], "caution": "Some of these results are doubtful; see the notes after them.", "values": {"refractive_index_at_long_wavelengths": 2.61, "electronic_permittivity": 6.83, "refractive_index_at_589_nm": 1.6, "refractive_index_at_589_nm_by_polarisation": {"at 18° from c": 1.43, "along b": 1.64, "at 45° from a": 1.71}, "birefringence_at_long_wavelengths": 2.135, "birefringence_at_589_nm": 0.285, "abbe_number": null, "onset_of_direct_absorption_at_1_per_μm_eV": 0.57, "onset_above_band_gap_eV": 0.0, "onset_of_direct_absorption_at_10_per_μm_eV": 0.58, "direct_absorption_at_589_nm_per_μm": 0, "efficiency_of_an_ideal_solar_cell_0.5_μm_thick_by_direct_absorption_percent": 7.0}, "structure": {"cell": {"a": 11.304, "b": 6.179, "c": 8.709, "beta": 116.24}, "sites": [["Fr", "2a", 0, 0, 0], ["Fr", "4i", 0.2004, 0, 0.6323], ["S", "4i", 0.4344, 0, 0.2301], ["O", "4i", 0.3123, 0, 0.2542], ["O", "4i", 0.388, 0, 0.04], ["O", "8j", -0.0126, 0.3035, 0.6955]], "relaxed_in": "r²SCAN", "starting_structure": "a guess, made by putting other elements into another crystal's structure, with its cell estimated from like compounds, by learned potentials and a fit to DFT's volumes"}, "ground_state": {"method": "r²SCAN", "program": "dft", "energy_above_hull_meV_per_atom": 51, "magnetic_order": "ferromagnetic", "kind_of_order_is_decided_in_this_method": false}, "notes_on_the_results": {"notes": ["Every transition is moved up by 0.31 eV, which makes the least direct gap 0.57 eV, as in HSE06. That is also its band gap.", "The transition across r²SCAN's least direct gap, at a point near k = (0.33, 0.02, 0), is weak: its Kane energy 2|p|²/m is 0.08 eV, as a mean over polarisations. No transition at that point up to 3.0 eV higher has a mean Kane energy of 1 eV. But absorption is strong just above that gap, so the transition across the least direct gap doesn't describe the edge.", "Some polarisation reaches 1 per μm at 0.57 eV, and at 0.70 eV all of them do, a spread of 0.13 eV. The first polarisation lies at 24° from c and the last along b, 90° apart.", "Up to 8 eV, the mean ε₂, smoothed by 0.1 eV, has peaks of 14 at 0.6 eV, 0.64 at 2.7 eV, 0.13 at 5.2 eV and 0.33 at 6.5 eV.", "The mean index rises by 0.1237 from 656 to 486 nm, for an Abbe number of 4.9, which doesn't count, since the crystal absorbs at or near those wavelengths.", "Sunlight (AM1.5G) offers 64.0 mA/cm² above the band gap of 0.57 eV, of which a film 500 nm thick on a mirror, with no reflection at its front, absorbs 27.3. With only the radiative loss of a perfect absorber with that gap, a film's efficiency would be 7.0%. That is as uncertain as the absorption near the edge.", "The shift exceeds the gap that it corrects, so the strength of the absorption near the edge is uncertain. Where that absorption is strong, the index is uncertain too, even at long wavelengths. In a magnet one shift for all transitions is crude, and those within an ion's own shell, which colour many such crystals, are missing. Local fields, which are strong in a molecule or a molecular ion, would lower the index most along its bonds, and can halve the birefringence.", "The remaining notes are on the crystal's structure and ground state.", "The crystal's relaxation moved far from the starting structure.", "The magnetic order is undecided, since the lowest states are too close to rank with confidence."]}, "run_times": {"this_property": ["HSE06 single point with band energies, 2 runs (13 atoms, 30 k-points, spin-polarised): 31 s (bands at 6 k-points) and 60 s (bands at 14 k-points) on 32 vCPUs (Intel Xeon).", "r²SCAN single point with independent-particle optics, 2 runs (13 atoms, 384 k-points, spin-polarised): 1.8 min (1 k-point for the optics, 17 empty bands) and 24 min (53 empty bands, k·p interpolation between the k-points) on 16 vCPUs (Intel Xeon).", "Together these used 7.6 vCPU-hours."]}}